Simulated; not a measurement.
{"series": "Ions by the loss of X from In(NiPr2)X2, in the gas", "what_changes": "the ligand X", "about": "These values are gathered from the members' own records, and the series may have further members that aren't given here. A pair of members is compared in the methods that have both. The methods disagree on it if two put it in opposite orders, each by more than any stated margin, and it's otherwise too close to tell if one is within that margin. Signs are counted likewise. A percentage is null where the mean size is within the margin. Agreement between methods doesn't show that they're right.", "quantities": [{"quantity": "the threshold at 0 K of dissociative attachment, with the electron on what is lost, in eV", "methods_and_checks": ["A threshold is the least energy that an electron has to bring for the parts at rest, with no barrier or resonance calculated, and a negative one means that the step gives out energy. Single points in PySCF, in a triple-zeta basis with diffuse functions (quadruple zeta for CCSD(T)), on ωB97X-D3(BJ) structures, with a shared spin–orbit shift and, unless the value is vertical, zero-point energy. A member may never have been made. Each ion has the lowest form that any start reached. Other isomers weren't searched for, and may lie lower. Thresholds of attachment aren't checked against measurements."], "members": [{"member": "e⁻ + InH2(NiPr2) → InH(NiPr2) + H⁻ (X = H)", "ωB97M-V": 2.31, "PBE0-D3(BJ)": 2.31, "r²SCAN-D4": 2.21, "B2GP-PLYP-D3(BJ)": 2.42}, {"member": "e⁻ + InMe2(NiPr2) → InMe(NiPr2) + CH3⁻ (X = Me)", "ωB97M-V": 2.72, "PBE0-D3(BJ)": 2.69, "r²SCAN-D4": 2.54, "B2GP-PLYP-D3(BJ)": 2.7}, {"member": "e⁻ + InCl2(NiPr2) → InCl(NiPr2) + Cl⁻ (X = Cl)", "ωB97M-V": 0.27, "PBE0-D3(BJ)": 0.17, "r²SCAN-D4": 0.05, "B2GP-PLYP-D3(BJ)": 0.22}], "agreement": {"margin": 0.05, "all methods": {"on_each_member's_sign": {"agree": 2, "disagree": 0, "too_close_to_tell": 1}, "on_each_pair's_order": {"agree": 3, "disagree": 0}}, "PBE0-D3(BJ) against ωB97M-V": {"on_each_member's_sign": {"agree": 3, "disagree": 0}, "on_each_pair's_order": {"agree": 3, "disagree": 0}, "mean_difference": -0.0433, "mean_absolute_difference_as_percent_of_the_mean_size": 2.5, "mean_absolute_difference_in_changes_between_members_as_percent_of_their_mean_size": 4.1}, "r²SCAN-D4 against ωB97M-V": {"on_each_member's_sign": {"agree": 2, "disagree": 0, "too_close_to_tell": 1}, "on_each_pair's_order": {"agree": 3, "disagree": 0}, "mean_difference": -0.167, "mean_absolute_difference_as_percent_of_the_mean_size": 9.4, "mean_absolute_difference_in_changes_between_members_as_percent_of_their_mean_size": 4.9}, "B2GP-PLYP-D3(BJ) against ωB97M-V": {"on_each_member's_sign": {"agree": 3, "disagree": 0}, "on_each_pair's_order": {"agree": 3, "disagree": 0}, "mean_difference": 0.0133, "mean_absolute_difference_as_percent_of_the_mean_size": 3.4, "mean_absolute_difference_in_changes_between_members_as_percent_of_their_mean_size": 6.5}}}, {"quantity": "the threshold at 0 K of dissociative ionisation, in eV", "methods_and_checks": ["A threshold is the least energy that an electron has to bring for the parts at rest, with no barrier or resonance calculated, and a negative one means that the step gives out energy. Single points in PySCF, in a triple-zeta basis with diffuse functions (quadruple zeta for CCSD(T)), on ωB97X-D3(BJ) structures, with a shared spin–orbit shift and, unless the value is vertical, zero-point energy. A member may never have been made. Each ion has the lowest form that any start reached. Other isomers weren't searched for, and may lie lower. The check that follows covers only the members that are marked as within it. On 16 measured thresholds of dissociative ionisation (of halomethanes, three hydrides and three carbonyls), ωB97M-V is off by a mean of 0.25 eV (2.1%), which passes the limit of 3% that was set beforehand, as do its trends."], "members": [{"member": "e⁻ + InH2(NiPr2) → InH(NiPr2)⁺ + H + 2 e⁻ (X = H)", "ωB97M-V": 8.89, "PBE0-D3(BJ)": 8.71, "r²SCAN-D4": 8.76, "B2GP-PLYP-D3(BJ)": 8.74}, {"member": "e⁻ + InMe2(NiPr2) → InMe(NiPr2)⁺ + CH3 + 2 e⁻ (X = Me)", "ωB97M-V": 8.28, "PBE0-D3(BJ)": 8.11, "r²SCAN-D4": 7.96, "B2GP-PLYP-D3(BJ)": 8.13}, {"member": "e⁻ + InCl2(NiPr2) → InCl(NiPr2)⁺ + Cl + 2 e⁻ (X = Cl)", "ωB97M-V": 10.49, "PBE0-D3(BJ)": 10.37, "r²SCAN-D4": 10.39, "B2GP-PLYP-D3(BJ)": 10.39}], "agreement": {"margin": 0.05, "all methods": {"on_each_member's_sign": {"agree": 3, "disagree": 0}, "on_each_pair's_order": {"agree": 3, "disagree": 0}}, "PBE0-D3(BJ) against ωB97M-V": {"on_each_member's_sign": {"agree": 3, "disagree": 0}, "on_each_pair's_order": {"agree": 3, "disagree": 0}, "mean_difference": -0.157, "mean_absolute_difference_as_percent_of_the_mean_size": 1.7, "mean_absolute_difference_in_changes_between_members_as_percent_of_their_mean_size": 2.7}, "r²SCAN-D4 against ωB97M-V": {"on_each_member's_sign": {"agree": 3, "disagree": 0}, "on_each_pair's_order": {"agree": 3, "disagree": 0}, "mean_difference": -0.183, "mean_absolute_difference_as_percent_of_the_mean_size": 2.0, "mean_absolute_difference_in_changes_between_members_as_percent_of_their_mean_size": 10.0}, "B2GP-PLYP-D3(BJ) against ωB97M-V": {"on_each_member's_sign": {"agree": 3, "disagree": 0}, "on_each_pair's_order": {"agree": 3, "disagree": 0}, "mean_difference": -0.133, "mean_absolute_difference_as_percent_of_the_mean_size": 1.4, "mean_absolute_difference_in_changes_between_members_as_percent_of_their_mean_size": 2.3}}}, {"quantity": "the threshold at 0 K of dissociative attachment, with the electron on what remains, in eV", "methods_and_checks": ["A threshold is the least energy that an electron has to bring for the parts at rest, with no barrier or resonance calculated, and a negative one means that the step gives out energy. Single points in PySCF, in a triple-zeta basis with diffuse functions (quadruple zeta for CCSD(T)), on ωB97X-D3(BJ) structures, with a shared spin–orbit shift and, unless the value is vertical, zero-point energy. A member may never have been made. Each ion has the lowest form that any start reached. Other isomers weren't searched for, and may lie lower. Thresholds of attachment aren't checked against measurements."], "members": [{"member": "e⁻ + InH2(NiPr2) → InH(NiPr2)⁻ + H (X = H)", "ωB97M-V": 1.39, "PBE0-D3(BJ)": 1.29, "r²SCAN-D4": 1.28, "B2GP-PLYP-D3(BJ)": 1.29}, {"member": "e⁻ + InMe2(NiPr2) → InMe(NiPr2)⁻ + CH3 (X = Me)", "ωB97M-V": 1.18, "PBE0-D3(BJ)": 1.11, "r²SCAN-D4": 0.9, "B2GP-PLYP-D3(BJ)": 1.08}, {"member": "e⁻ + InCl2(NiPr2) → InCl(NiPr2)⁻ + Cl (X = Cl)", "ωB97M-V": 1.31, "PBE0-D3(BJ)": 1.3, "r²SCAN-D4": 1.28, "B2GP-PLYP-D3(BJ)": 1.22}], "agreement": {"margin": 0.05, "all methods": {"on_each_member's_sign": {"agree": 3, "disagree": 0}, "on_each_pair's_order": {"agree": 2, "disagree": 0, "too_close_to_tell": 1}}, "PBE0-D3(BJ) against ωB97M-V": {"on_each_member's_sign": {"agree": 3, "disagree": 0}, "on_each_pair's_order": {"agree": 2, "disagree": 0, "too_close_to_tell": 1}, "mean_difference": -0.06, "mean_absolute_difference_as_percent_of_the_mean_size": 4.6, "mean_absolute_difference_in_changes_between_members_as_percent_of_their_mean_size": 42.9}, "r²SCAN-D4 against ωB97M-V": {"on_each_member's_sign": {"agree": 3, "disagree": 0}, "on_each_pair's_order": {"agree": 2, "disagree": 0, "too_close_to_tell": 1}, "mean_difference": -0.14, "mean_absolute_difference_as_percent_of_the_mean_size": 10.8, "mean_absolute_difference_in_changes_between_members_as_percent_of_their_mean_size": 119.0}, "B2GP-PLYP-D3(BJ) against ωB97M-V": {"on_each_member's_sign": {"agree": 3, "disagree": 0}, "on_each_pair's_order": {"agree": 3, "disagree": 0}, "mean_difference": -0.0967, "mean_absolute_difference_as_percent_of_the_mean_size": 7.5, "mean_absolute_difference_in_changes_between_members_as_percent_of_their_mean_size": 4.8}}}]}